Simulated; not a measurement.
{"formula": "NpPt", "space_group": "Cmcm", "property": "plasma frequency and Fermi velocity", "method": {"name": "r²SCAN", "program": "The DFT code and BoltzTraP2 26.3.1", "known_error": "In our tests on 28 metals, its plasma frequencies missed the measured ones by 13% in the median and were mostly too high, most of all in the magnets Fe and FeSn, at 1.7 and 2.6 times the measured."}, "notes": ["BoltzTraP2 interpolated the bands from 1684 irreducible k-points. The sums over the Fermi surface are at 300 K, without spin–orbit coupling. The plasma frequency is Drude's, unscreened. All electrons are taken to have one mean free path λ, which isn't calculated. Correlations that make electrons heavier are left out.", "In reality an actinide's 5f bands are much changed by spin–orbit coupling and by correlation, which are left out, so these figures are only a rough guide wherever those bands reach the Fermi level.", "These are the figures of the magnetic order that is given, and can change much with that order.", "The remaining notes are on the crystal's structure and ground state.", "A partly filled 5f shell has several states in r²SCAN, and a calculation can end in one that is up to 0.1 eV per atom above the lowest, with another gap and another ranking of the magnetic orders. In our tests, r²SCAN's volumes for metals with moments on uranium, plutonium or americium ran from 6% too small to 15% too large.", "The ground state's moments on neptunium are the spins alone, without the orbital moments that spin–orbit coupling brings. The real moments on neptunium, and their order, may be quite different, and in many such metals they vanish.", "DFT can miss strong correlation in the 5f bands of neptunium, so the real states at the Fermi level may be quite different.", "r²SCAN can give a metal moments that are too large, or that the real one lacks, and can choose the wrong order."], "caution": "The crystal's structure or ground state is in some doubt; see the notes after the results.", "values": {"plasma_frequency_eV": 4.07, "rms_fermi_velocity_1e5_m_per_s": 4.55, "resistivity_times_mean_free_path_1e-16_ohm_m2": 14.3, "lowest_plasma_frequency_eV": 3.49, "highest_plasma_frequency_eV": 4.63, "resistivity_times_mean_free_path_along_best_axis_1e-16_ohm_m2": 10.9, "resistivity_times_mean_free_path_along_worst_axis_1e-16_ohm_m2": 19.6}, "structure": {"cell": {"a": 3.874, "b": 10.844, "c": 4.434}, "sites": [["Np", "4c", 0, 0.136, 0.25], ["Pt", "4c", 0, 0.4066, 0.25]], "relaxed_in": "r²SCAN", "starting_structure": "a calculated one from the Materials Project"}, "ground_state": {"method": "r²SCAN", "program": "dft", "energy_above_hull_meV_per_atom": 0, "magnetic_order": "antiferromagnetic"}, "notes_on_the_results": {"notes": ["The plasma frequency is 4.63 eV along c, 4.00 along a and 3.49 along b, with a root mean square of 4.07. On their own k-mesh, these sums have 0.71 states per eV and atom at the Fermi level.", "The resistivity times λ is 10.9 × 10⁻¹⁶ Ω m² along c, 14.7 along a and 19.6 along b, with a harmonic mean of 14.3.", "The remaining notes are on the crystal's structure and ground state.", "In its magnetic order, a distortion strains the crystal by up to 0.2% and shifts atoms by up to 0.03 Å, which is averaged out in the structure that is given.", "Spin–orbit coupling takes the ground state's density of states at the Fermi level from 0.71 to 0.87 per eV per atom. So large a change may come from a sharp peak, and is then unreliable."]}, "run_times": {"this_property": ["r²SCAN single point with band energies, 8 runs (8 atoms, 560 k-points, spin-polarised): from 7.7 min (bands at 562 k-points) to 9.6 min (bands at 316 k-points) on 32 vCPUs (AMD EPYC), summing to 68 min.", "BoltzTraP2, band interpolation and Boltzmann transport, 3 runs (8 atoms, 12 bands): from 5 s (212 irreducible k-points) to 20 s (1,684 irreducible k-points) on 4 vCPUs, summing to 32 s.", "Together these used 36 vCPU-hours."]}}